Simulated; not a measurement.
{"material": "amorphous Si₆₆H₃₄ at 2.218 g/cm³", "nominal_atomic_percent": {"H": 34.0, "Si": 66.0}, "how_its_cells_were_made": "Learned potentials (NEPs) cooled 6 melts of about 130 atoms (starting temperature 1800 to 2100 K) at 4 to 300 K/ps, at the stated density. Of several coolings of each, the amorphous one of lowest energy was annealed by the learned potential PET-MAD. The amorphous ones were 5 from NEP89 and 1 from the NEP fitted to PBEsol. VASP, in r²SCAN+rVV10 without spin, then relaxed each glass's atoms at 0 K. Springs hindered gas molecules from forming while it was hot. The density is an input. So fast a quench leaves far more dangling bonds than a real film has, and the composition may really crystallise or unmix.", "cell": "Number 1 of 6. One cell's values scatter about the glass's.", "atoms_in_the_cell": {"H": 44, "Si": 86}, "structure": {"method": "A learned potential's quench, last relaxed in r²SCAN+rVV10 by our DFT code.", "cubic_cell_side_angstrom": 12.257, "positions_angstrom": {"H": [[6.58, 12.14, 6.06], [0.16, 3.89, 1.64], [9.48, 12.16, 11.24], [1.59, 3.56, 0.08], [7.01, 6.54, 10.44], [9.79, 7.51, 8.4], [5.87, 1.66, 9.56], [3.47, 9.31, 0.2], [0.68, 1.49, 1.34], [1.92, 9.65, 10.65], [12.04, 5.96, 2.78], [2.75, 2.61, 2.02], [1.8, 5.2, 1.63], [12.17, 2.4, 12.07], [10.43, 1.8, 10.8], [0.03, 10.53, 10.9], [5.26, 0.83, 1.36], [8.34, 8.34, 9.87], [9.79, 9.93, 10.9], [1.51, 10.93, 0.54], [7.03, 1.37, 1.89], [3.02, 9.95, 5.18], [1.87, 7.24, 11.97], [5.49, 8.64, 12.22], [5.05, 2.91, 2.13], [2.66, 7.95, 1.59], [5.55, 11.71, 9.84], [0.17, 7.39, 1.46], [6.32, 11.43, 2.34], [7.96, 1.03, 10.49], [3.12, 11.69, 1.41], [7.89, 10.66, 0.01], [6.84, 11.26, 7.95], [8.42, 11.06, 9.45], [2.12, 0.02, 11.35], [6.47, 9.54, 9.63], [11.45, 9.18, 9.37], [3.85, 6.21, 2.27], [12.21, 0.4, 11.53], [5.47, 11.08, 0.04], [2.29, 11.31, 9.06], [4.02, 10.68, 10.56], [8.92, 2.95, 11.29], [4.76, 12.15, 7.9]], "Si": [[8.37, 1.53, 7.5], [1.86, 6.65, 6.42], [6.62, 4.82, 2.98], [2.05, 8.05, 8.28], [9.22, 12.25, 3.81], [1.08, 5.21, 2.94], [11.39, 11.89, 3.16], [3.95, 7.66, 9.65], [6.61, 1.52, 10.85], [0.38, 10.13, 0.03], [2.01, 10.47, 7.85], [9.03, 11.59, 0.27], [8.41, 7.97, 0.8], [9.65, 1.41, 5.5], [8.43, 0.87, 1.86], [8.89, 11.63, 8.17], [2.9, 1.17, 5.79], [3.19, 2.11, 9.37], [8.48, 10.13, 4.16], [10.83, 10.59, 1.36], [9.23, 4.1, 10.38], [6.27, 2.44, 7.0], [5.82, 10.64, 8.85], [1.17, 11.97, 6.15], [4.32, 10.08, 7.1], [11.69, 1.12, 6.64], [5.46, 11.4, 5.4], [4.32, 1.26, 7.57], [10.71, 5.22, 11.68], [0.92, 2.73, 9.39], [0.07, 10.5, 4.73], [2.09, 3.28, 5.75], [6.36, 4.62, 7.86], [0.53, 3.22, 4.02], [7.24, 8.35, 6.9], [1.48, 4.95, 9.76], [2.49, 4.73, 7.51], [7.17, 5.11, 10.05], [4.21, 4.17, 8.9], [9.36, 5.91, 1.17], [3.35, 9.45, 10.99], [4.44, 4.34, 0.02], [11.25, 7.23, 10.8], [5.25, 0.28, 12.24], [11.09, 9.19, 6.23], [10.41, 3.19, 4.17], [8.86, 10.0, 6.45], [9.72, 2.75, 1.94], [9.81, 3.14, 8.39], [8.64, 4.73, 7.27], [6.13, 7.81, 1.02], [3.56, 5.6, 10.58], [0.82, 1.17, 2.79], [6.55, 3.65, 11.73], [3.09, 8.18, 2.98], [9.31, 8.52, 10.98], [10.19, 6.85, 3.24], [6.34, 10.5, 3.51], [2.79, 2.84, 0.55], [5.18, 5.91, 6.26], [4.33, 0.71, 4.1], [8.61, 4.42, 5.0], [9.66, 8.97, 2.51], [8.04, 6.34, 3.89], [11.48, 3.42, 0.6], [9.02, 6.95, 7.26], [2.16, 10.02, 3.95], [2.71, 12.0, 2.82], [5.37, 8.51, 3.12], [11.12, 12.14, 8.53], [6.39, 7.43, 4.95], [5.19, 2.87, 3.63], [12.04, 5.65, 6.92], [5.1, 5.82, 1.57], [11.7, 1.17, 10.38], [0.57, 7.86, 0.11], [3.91, 4.48, 4.82], [5.02, 7.88, 7.59], [7.96, 4.1, 1.31], [2.58, 6.34, 4.26], [7.18, 2.58, 4.83], [10.68, 6.97, 5.59], [11.98, 9.99, 8.24], [0.23, 6.72, 8.96], [11.95, 3.29, 7.48], [3.21, 1.03, 11.43]]}}, "density": {"method": "It's an input.", "g_per_cm3": 2.22}, "pressure": {"method": "The static pressure at that density, in r²SCAN+rVV10 by our DFT code.", "known_error": "It was within 1.5 GPa of VASP's in 19 films. It depends on the quench, and isn't a prediction of a deposited film's stress.", "gpa": 6.6}, "thermal_conductivity": {"method": "Calculated by the harmonic theory of Allen and Feldman, in r²SCAN+rVV10 without spin, by our plane-wave PAW DFT code. That relaxed the cell's atoms again at its volume, to 0.003 eV/Å, and found its force constants by perturbation theory, at 500 eV and the k-point (¼, ¼, ¼). They were interpolated to 4×4×4 wavevectors. The long-ranged forces of the Born charges are left out in this cell, where the filled and empty levels at that k-point, which may be a defect's, lie within 0.5 eV, and the levels there are smeared by 0.05 eV. A mode's diffusivity sums its couplings to the others by the heat flux, and we gave that sum's delta function a Gaussian's standard deviation of 1.1 meV, which is four spacings of the lower half of the modes. The modes have Bose–Einstein statistics, and the structure is frozen at every temperature. Anharmonicity, the long free paths of sound waves, any electrons' heat and a film's interfaces are left out.", "known_error": "It failed its check, and can read far too low. For 17 films of silicon nitride, silicon and carbon at room temperature, it gave a median 0.7 of the measured value, and 0.4 to 1.0 for eight in ten. It told them apart no better than one constant does. Hydrogenated silicon came out at a third of the measured value, and a bulk diamond-like carbon at under a tenth. Three carbon films read 0.8 to 1.5 at room temperature, and 0.4 to 0.9 at 100 K.", "at_300_k_w_per_m_k": 0.544, "along_x_y_and_z_at_300_k_w_per_m_k": [0.577, 0.586, 0.468], "by_temperature_w_per_m_k": {"100 K": 0.338, "150 K": 0.427, "200 K": 0.483, "250 K": 0.519, "300 K": 0.544, "400 K": 0.573, "500 K": 0.588, "600 K": 0.597}}, "run_times": ["r²SCAN+rVV10 relaxation, perturbation theory and Allen–Feldman sums in our DFT code (130 atoms): 1,636 s on 16 vCPUs (AMD EPYC)."]}